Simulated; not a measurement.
{"formula": "BaAu2SnTe4", "space_group": "I222", "property": "refractive index and optical absorption", "method": {"name": "r²SCAN+rVV10 by independent particles, moved to HSE06's gap, without excitons, local fields, phonons or spin–orbit coupling", "program": "dft"}, "notes": ["Coordinates of k are in the reciprocal axes of the conventional cell.", "The remaining notes are on the crystal's structure and ground state.", "The ground state's two gaps alone don't show whether spin–orbit coupling has inverted the bands.", "Without spin–orbit coupling, a narrow gap in r²SCAN+rVV10 of a compound of Sb, Te, Hg or Tl can be too wide as well as too narrow."], "caution": "Some of these results are doubtful; see the notes after them.", "values": {"refractive_index_at_589_nm": null, "onset_of_direct_absorption_at_1_per_μm_eV": null}, "structure": {"cell": {"a": 7.363, "b": 8.464, "c": 8.786}, "sites": [["Ba", "2a", 0, 0, 0], ["Au", "4j", 0, 0.5, 0.167], ["Sn", "2c", 0, 0, 0.5], ["Te", "8k", 0.2199, 0.1892, 0.3184]], "relaxed_in": "r²SCAN+rVV10", "starting_structure": "a calculated one from the Alexandria database"}, "ground_state": {"method": "r²SCAN+rVV10", "program": "dft", "energy_above_hull_meV_per_atom": 37, "magnetic_order": "none"}, "notes_on_the_results": {"notes": ["The unshifted direct gap is under 0.15 eV. The dipoles grow as one over that gap, and a shift doesn't shrink them, so the absorption near the edge can be far too high. So none of the figures in these notes is given as a value.", "Optical spectrum by independent particles, in the DFT code with r²SCAN+rVV10, without excitons, local fields, phonons or spin–orbit coupling. Every transition is moved up by 0.29 eV, which makes the least direct gap 0.39 eV, as in HSE06. That is also its band gap.", "The transition across r²SCAN+rVV10's least direct gap, at the zone-boundary point k = (0, 0, 1), is weak: its Kane energy 2|p|²/m is 0.03 eV, as a mean over polarisations (0.00 along a, 0.00 along b and 0.09 along c). The first one at that point whose mean Kane energy is 1 eV or more lies 1.85 eV higher.", "Averaged over polarisations, absorption reaches 1 per μm (10⁴ cm⁻¹) at 1.35 eV, which is 0.96 eV above the band gap of 0.39 eV, and 10 per μm at 1.89 eV. At 589 nm (2.10 eV) it is 12 per μm. Direct absorption that is under 1 per μm, but can still matter in a thick piece, begins at the least direct gap of 0.39 eV.", "Some polarisation reaches 1 per μm at 1.28 eV, and at 1.42 eV all of them do, a spread of 0.14 eV. By axis, it is first reached at 1.28 eV along a, 1.41 eV along b and 1.42 eV along c.", "Up to 7 eV, the mean ε₂, smoothed by 0.1 eV, has peaks of 9.8 at 3.1 eV and 13 at 4.6 eV.", "With the ions held, the mean permittivity is 9.98 in the static limit, for a long-wave index of 3.16 and a birefringence of 0.456. At 589 nm the mean refractive index is 3.51 (3.66 along a, 3.51 along b and 3.38 along c), with a birefringence of 0.276. That photon's energy lies above the direct gap, so the index there is the real part of a complex one, and can change fast with the wavelength. The mean index doesn't rise from 656 nm to 486, where it is 3.75 and 3.70, so it has no Abbe number.", "Sunlight (AM1.5G) offers 67.1 mA/cm² above the band gap of 0.39 eV, of which a film 500 nm thick on a mirror, with no reflection at its front, absorbs 42.5. With only the radiative loss of a perfect absorber with that gap, the film's efficiency would be 5.4%.", "The shift exceeds the gap that it corrects, so the strength of the absorption near the edge is uncertain. If p, d or f levels of Au and Te form a band edge, spin–orbit coupling mixes them, which can brighten a weak or forbidden transition, though not one that parity forbids, and can shrink the spread between polarisations."], "on_the_method": {"known_error": "Our tests don't cover a spectrum that fails its checks."}}, "run_times": {"this_property": ["HSE06 single point with band energies, 3 runs (8 atoms, 4×4×4 k-mesh): from 56 s (bands at 2 k-points) to 59 s (bands at 4 k-points) on 16 vCPUs (AMD EPYC), summing to 2.9 min.", "r²SCAN+rVV10 single point with independent-particle optics, 2 runs (8 atoms, 5×5×5 k-mesh): 42 s (1 k-point for the optics, 17 empty bands) and 11 min (53 empty bands, k·p interpolation between the k-points) on 4 vCPUs (AMD EPYC).", "Together these used 94 vCPU-minutes."]}}